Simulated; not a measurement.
{"formula": "LaSc5Sb6", "space_group": "C2/m", "property": "orbital make-up of the electronic states", "method": {"name": "r²SCAN+rVV10, with Löwdin's projections of the states", "program": "our DFT code", "known_error": "In our tests on 61 crystals, our DFT code and VASP agreed within 0.05 eV on a centre and 1 point on a share nine times in ten, but another choice of orbitals often changes a share by 10 to 60% of itself, and typically moves a centre by 0.1 eV, or by 0.3 for an early metal's d and 0.7 for a metal's p."}, "notes": ["Our DFT code projects the states on free atoms' orbitals, made orthogonal by Löwdin's method, and our own script averages over energy, so counts and shares are approximate.", "A shell's centre is the mean energy of the middle 80% of its filled states, over all its element's atoms, and its marks are the means around their 10% and 90% points. Its count includes its share of the bonds, so a formally empty shell has one too.", "Energies are from the Fermi level, and states are counted down to −12 eV, or −17 for La 5d, Sc 3d, Sb 5s and Sb 5p. A shell may have gaps between its marks, so its centre is a mean and needn't be a level. Weight in a distant band can pull a mark far out, and the centre too.", "Densities of states are of both spins, and are converged to about 5%, except beside narrow peaks and in dips. Those at the Fermi level are averaged over about 0.1 eV, so beside a steep edge they take in its tail.", "The rest of the states lies in shells that aren't named, such as most elements' outer s, or in no orbital, as between the atoms. Most metals' empty p shells aren't projected on, so their neighbours' counts and shares take in part of that weight.", "The d shells of La and Sc are wide enough to take in part of the neighbours' states, so their weight in the filled states and at the Fermi level can be too high.", "The f shell of La is empty in the free atom, so its count is mixed in from other states, and its weight in the filled states and at the Fermi level depends much on the projection.", "These states are calculated without spin–orbit coupling, which would split Sb 5p."], "values": {"filled_shells": {"La 5d": {"electrons_per_atom": 2.2, "centre_eV": null, "lower_mark_eV": null, "upper_mark_eV": -1.0}, "La 4f": {"electrons_per_atom": 0.2, "centre_eV": -1.58, "lower_mark_eV": -4.5, "upper_mark_eV": -0.5}, "Sc 3d": {"electrons_per_atom": 1.8, "centre_eV": -2.04, "lower_mark_eV": null, "upper_mark_eV": -0.9}, "Sb 5s": {"electrons_per_atom": 1.6, "centre_eV": -9.16, "lower_mark_eV": -9.9, "upper_mark_eV": -8.0}, "Sb 5p": {"electrons_per_atom": 4.0, "centre_eV": -2.35, "lower_mark_eV": -3.8, "upper_mark_eV": -1.1}}, "states_at_the_fermi_level_per_eV_per_atom": 0.14, "mean_states_per_eV_per_atom_in_ranges_from_the_fermi_level": {"−1.5 to 0 eV": 0.47, "−0.3 to 0 eV": 0.13, "0 to 0.3 eV": 0.16, "0 to 1.5 eV": 0.51}, "shares_at_the_fermi_level_percent": {"Sc 3d": 52, "Sb 5p": 30, "La 5d": 12, "La 4f": 2, "the rest": 4}, "states_at_the_fermi_level_per_eV_per_atom_of_its_element": {"La 5d": 0.2, "La 4f": 0.033, "Sc 3d": 0.18, "Sb 5s": 0.001, "Sb 5p": 0.086}}, "structure": {"cell": {"a": 7.322, "b": 12.689, "c": 7.338, "beta": 109.66}, "sites": [["La", "2a", 0, 0, 0], ["Sc", "2d", 0, 0.5, 0.5], ["Sc", "4g", 0, 0.3314, 0], ["Sc", "4h", 0, 0.1597, 0.5], ["Sb", "4i", 0.2654, 0, 0.7443], ["Sb", "8j", 0.2374, 0.3249, 0.7381]], "relaxed_in": "r²SCAN+rVV10", "starting_structure": "a calculated one from the Alexandria database"}, "ground_state": {"method": "r²SCAN+rVV10", "program": "our DFT code", "energy_above_hull_meV_per_atom": 34, "magnetic_order": "none"}, "notes_on_the_results": {"notes": ["Part of La 5d lies far down, among the s bands, which pull its lower mark down to −8.4 eV, and can pull its centre too, which comes out at −2.83 eV, so neither is given as a value.", "Part of Sc 3d lies far down, among the s bands, which pull its lower mark down to −6.0 eV, so that isn't given as a value.", "Within 1.5 eV of the Fermi level the density of states, per eV and atom and averaged over about 0.1 eV, is highest (1.39) at the upper end of that range. Within 1.5 eV of the Fermi level it is lowest (0.13) at −0.25 eV."]}, "run_times": {"this_property": ["Our DFT code, r²SCAN+rVV10 single point with density of states (12 atoms, 180 k-points, 1,210-point k-mesh for the density of states): 97 s on 16 vCPUs (Intel Xeon)."]}}